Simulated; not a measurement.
{"formula": "NaAlGeSe3", "space_group": "P2_1/m", "property": "band gap", "method": {"name": "HSE06, without phonons or spin–orbit coupling, but for the values that name the coupling", "program": "dft", "known_error": "In our tests on 150 semiconductors to which it gave 1 to 4 eV, HSE06 missed the measured gap by 0.3 eV on average, and was up to about 1 eV too narrow in ionic ones."}, "notes": ["HSE06's band edges were sought on its k-mesh, at points where the ground state's bands lie at or near their edges, and where its own levels pointed to a narrower gap. So a place that symmetry doesn't fix is usually taken from those bands, and is only rough.", "Coordinates of k are in the reciprocal axes of the conventional cell."], "values": {"band_gap_eV": 1.59, "gap_type": "indirect", "valence_top_at": "near k = (0.02, 0.09, 0.19)", "conduction_bottom_at": "near k = (0.35, 0, −0.55)", "least_direct_gap_eV": 1.8, "least_direct_gap_at": "near k = (0.25, 0, 0.36)", "band_gap_with_spin_orbit_eV": 1.58}, "structure": {"cell": {"a": 6.931, "b": 3.749, "c": 10.81, "beta": 101.77}, "sites": [["Na", "2e", 0.0431, 0.25, 0.1624], ["Al", "2e", 0.5448, 0.25, 0.1497], ["Ge", "2e", 0.381, 0.25, 0.5579], ["Se", "2e", 0.2773, 0.25, 0.9472], ["Se", "2e", 0.6377, 0.25, 0.7567], ["Se", "2e", 0.8045, 0.25, 0.3585]], "relaxed_in": "r²SCAN+rVV10", "starting_structure": "a calculated one from the Open Quantum Materials Database"}, "ground_state": {"method": "r²SCAN+rVV10", "program": "dft", "energy_above_hull_meV_per_atom": 36, "band_gap_eV": 1.31, "magnetic_order": "none"}, "notes_on_the_results": {"notes": ["The gap with spin–orbit coupling is HSE06's, less the 0.01 eV that the coupling takes from the gap in r²SCAN on this structure."]}, "run_times": {"this_property": ["HSE06 single point with band energies (12 atoms, 70 k-points, bands at 6 k-points): 62 s on 16 vCPUs (Intel Xeon).", "r²SCAN single point, 2 runs (12 atoms): 12 s (36 k-points) and 30 s (150 k-points) on 4 vCPUs (Intel Xeon).", "r²SCAN single point with band energies (12 atoms, 36 k-points, bands at 85 k-points): 12 s on 16 vCPUs (Intel Xeon).", "r²SCAN single point with band energies, 3 runs (12 atoms, 36 k-points): from 16 s (bands at 10 k-points) to 28 s (bands at 48 k-points) on 4 vCPUs (Intel Xeon), summing to 68 s.", "r²SCAN+SOC single point with band energies (12 atoms, 36 k-points, with a search for the band edges over many further k-points): 26 s on 16 vCPUs (Intel Xeon).", "Together these used 34 vCPU-minutes.", "Of these, the runs added for a study of the band edges with spin–orbit coupling (methods run: r²SCAN, r²SCAN+SOC) used 17 vCPU-minutes.", "A calculation may also rest on runs that weren't added for it."]}}